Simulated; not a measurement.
{"formula": "FeRh9Ir2", "space_group": "P4/mmm", "property": "electric field gradients and quadrupole couplings", "method": {"name": "r²SCAN", "program": "dft", "known_error": "In our tests on 74 crystals, none a known magnet or with a U, 83 quadrupole couplings lay typically 10% from the measured ones, but small ones can be far off, and in four salts with nearly degenerate d orbitals Fe's Mössbauer splittings were mostly 1.6 to 3 times too large."}, "notes": ["Spin–orbit coupling is left out, which can move the gradients at and beside Ir. In our tests it moved some heavy elements' by next to nothing, and Bi's in Bi₂Se₃ by over half.", "The gradients are those of the magnetic state, whose order, uneven filling of the orbitals or slight distortion can give a site a gradient or an asymmetry that the structure's symmetry forbids.", "The remaining notes are on the crystal's structure and ground state.", "r²SCAN puts the magnetic metals Cr, Fe and Co too low in energy beside many of their compounds, so one that has been made can seem unstable, most of all where that element is among its competing phases.", "r²SCAN can give a metal moments that are too large, or that the real one lacks, and can choose the wrong order."], "caution": "Some of these results are doubtful; see the notes after them.", "structure": {"cell": {"a": 3.798, "c": 11.402}, "sites": [["Fe", "1a", 0, 0, 0], ["Rh", "1c", 0.5, 0.5, 0], ["Rh", "2e", 0, 0.5, 0.5], ["Rh", "2h", 0.5, 0.5, 0.3334], ["Rh", "4i", 0, 0.5, 0.1655], ["Ir", "2g", 0, 0, 0.332]], "relaxed_in": "r²SCAN", "starting_structure": "a calculated one from the Alexandria database"}, "values": {"sites": null}, "ground_state": {"method": "r²SCAN", "program": "dft", "energy_above_hull_meV_per_atom": 24, "magnetic_order": "antiferromagnetic"}, "notes_on_the_results": {"notes": ["The gradients are for atoms at rest. Vzz is the tensor's principal value of largest size, in 10²¹ V/m², and η its asymmetry. C_Q is the size of eQVzz/h, for ¹⁹¹Ir, which has spin 3/2 and Q = +816 mb (Stone, IAEA, INDC(NDS)-0833, 2021). A site's number counts its element's sites in the structure's order. None is given as a value, since a gradient at Ir didn't settle.", "The gradient at Ir didn't settle, since its Vzz of about −0.30 changes by 0.19 on a coarser mesh of k-points.", "Vzz at other sites: Fe −0.53, Rh1 −0.88, Rh2 +0.59 to +0.66, Rh3 +0.65, Rh4 −0.23 to +0.08. Vzz at Rh4 is unsure, since it changes much with the k-points.", "At another element's site that isn't called unsure, a coarser mesh of k-points may change the gradient by up to a quarter, or by 0.04 × 10²¹ V/m² where it is small."]}, "run_times": {"this_property": ["r²SCAN single point with electric field gradients, 2 runs (24 atoms, spin-polarised, 800 eV cutoff): 5.4 min (270 k-points) and 29 min (576 k-points) on 16 vCPUs (AMD EPYC)."]}}